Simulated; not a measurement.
{"formula": "Sr2CoMoO6", "space_group": "C2/m", "property": "a calculation that gave no result", "of": {"calculation": "a core-hole calculation", "settings": {"element": "Co", "functional": "hse06"}}, "method": {"name": "a core-hole calculation in HSE06, for the crystal as relaxed in r²SCAN+U (U = 2.3 eV on Co and 2.7 eV on Mo)", "program": "dft"}, "notes": ["The remaining notes are on the crystal's structure and ground state.", "In our tests on oxides, the gap in r²SCAN with a U missed measured ones by 0.5 eV on average, and was about as often too wide as too narrow.", "r²SCAN+U can choose the wrong magnetic order, or give one to a crystal that really has none.", "With a U, an order of the d orbitals can distort a crystal far more than it really does."], "structure": {"cell": {"a": 9.689, "b": 5.58, "c": 5.632, "beta": 125.52}, "sites": [["Sr", "4i", 0.2512, 0, 0.7553], ["Co", "2a", 0, 0, 0], ["Mo", "2d", 0, 0.5, 0.5], ["O", "4i", 0.2602, 0, 0.3149], ["O", "8j", 0.0289, 0.2593, 0.7677]], "relaxed_in": "r²SCAN+U (U = 2.3 eV on Co and 2.7 eV on Mo)", "starting_structure": "a calculated one from the Materials Project"}, "ground_state": {"method": "r²SCAN+U", "program": "dft", "energy_above_hull_meV_per_atom": 0, "magnetic_order": "antiferromagnetic"}, "notes_on_the_results": {"notes": ["The electrons did not reach self-consistency.", "The remaining notes are on the crystal's structure and ground state.", "The crystal's relaxation began in space group Fm-3m with 10 atoms in the primitive cell, and didn't keep that symmetry."]}, "run_times": {"this_calculation": ["HSE06 single point (20 atoms, 36 k-points, spin-polarised): 4.9 min on 16 vCPUs (AMD EPYC).", "PBEsol+U DFPT permittivity and Born charges with their ground state (20 atoms, 72 k-points, further k-points of its own for the field's response, spin-polarised): 3.2 min on 16 vCPUs (AMD EPYC).", "pydefect, image-charge correction: 2 s on 4 vCPUs (Intel Xeon).", "HSE06 ΔSCF core-level binding energy from a ground state and a core-hole run, with its SCF unconverged (60 atoms, 12 k-points, spin-polarised): 33 min on 32 vCPUs (AMD EPYC).", "Together these used 20 vCPU-hours."]}}